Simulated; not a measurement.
{"material": "Pm-3m VIr₃(110) on Pnnm Zr₂Se(100)", "family": "joints between two conductors", "design": {"substrate": "Zr2Se", "film": "VIr3", "fit": 1}, "method": "One abrupt interface between two stoichiometric slabs in vacuum, at 0 K, with the film strained to the substrate. Indices are on the axes of each space group's standard setting. Each crystal was relaxed beforehand in r²SCAN+rVV10 in VASP. The learned potential PET-MAD ranked its faces and endings, and with D3 chose the arrangement, and but for magnetic metals and some other magnets set the film's thinning and inner displacements and each slab's far face, which DFT holds as they are. r²SCAN+rVV10 in our DFT code (PAW, 480 eV, dipole correction) relaxed up to 6 Å on each side of the interface, and the same atoms of each slab alone, for up to three pairs of endings. The values are those of the pair with the highest work of separation less the cost of its two cuts, which is the potential's less what the bare slabs gain in DFT.", "check_against_measurements": {"summary": "The works were compared with published values for 30 pairs. The 6 pairs of solid elements, whose values rest on estimated surface energies, were 0.27 J/m² off (root mean square), but the 24 of a metal on a carbide, nitride or boride, mostly measured as liquid drops and then raised by 28% (the median by which the solid metals' calculated surface energies exceed their liquids' measured surface tensions), were 1.3 J/m² too high on average, and their differences hardly beat predicting none (1.15 against 1.26 J/m²). The work functions of 41 faces, nearly all of elements, were 0.31 eV off, and 0.11 eV too low on average. Works between other compounds, and the distance, are unchecked. About a fifth of the library was added after this comparison: most of its magnets, ordered alloys and semimetals, every crystal of over 24 atoms, and those with Pr, Nd or a noble gas.", "properties": {"work of separation": {"bar": "missed, with an error in a change of 1.18 J/m², against a bar of 0.45 and 1.44 for predicting no change", "least_change_taken_as_resolved": "1.45 J/m²"}, "contact potential": {"bar": "missed, with an error in a change of 0.41 eV, against a bar of 0.30 and 0.82 for predicting no change", "least_change_taken_as_resolved": "0.45 eV"}}}, "warnings": ["Only those faces of Zr₂Se that have small cells were tried, so it may have one of lower energy.", "Nothing tests how far the two crystals would react in time, or whether this interface could be grown. Other faces, endings or oxygen contents can give very different values."], "caution": "Some of these results are doubtful; see the notes after them.", "substrate": {"formula": "Zr2Se", "space_group": "Pnnm", "lattice_lengths_A": [12.661, 15.819, 3.618], "face": "(100)", "cells_in_the_ending": 1, "outer_planes_before_relaxing": "Se, ZrSe at 0.8 Å, Zr at 1.3 Å, Zr at 1.7 Å (the cut goes through a plane of Se₂, and leaves it partly filled, with Se)", "on_the_relaxed_bare_face": "each element's outermost atom lies at a depth of 0.0 Å for Se and 0.9 Å for Zr", "bare_work_function_eV": 3.9}, "film": {"formula": "VIr3", "space_group": "Pm-3m", "lattice_lengths_A": [3.8, 3.8, 3.8], "face": "(110)", "cells_in_the_ending": 1, "outer_planes_before_relaxing": "Ir₂, VIr at 1.3 Å, Ir₂ at 2.7 Å", "on_the_relaxed_bare_face": "each element's outermost atom lies at a depth of 0.0 Å for Ir and 1.2 Å for V", "note": "The lattice lengths are the unstrained crystal's, and the bare levels the strained film's.", "bare_work_function_eV": 4.84}, "fit": "3 cells of VIr₃(110) on 1 of Zr₂Se(100), with [001] along [001], in 57.2 Å² and 96 atoms; the film is strained by −1.9% and −4.8% in the plane and +2.2% along its normal", "values": {"work_of_separation_J_per_m2": 3.82, "shortest_distance_across_A": 2.42, "contact_potential_eV": 0.94}, "standard_errors": {}, "definitions": {"work_of_separation_J_per_m2": "The energy to part the interface into two relaxed slabs, with the film still strained.", "shortest_distance_across_A": "The shortest distance between an atom of the substrate and one of the film.", "contact_potential_eV": "The film's work function less the substrate's, on the bare faces that join."}, "search": ["the learned potential PET-MAD, with D3's dispersion, relaxed 32 placings of 2 pairs of endings, and has a work of separation of 3.87 J/m² for this one", "Zr₂Se ends, before relaxing and in one cell of its face, in Se, ZrSe at 0.8 Å, Zr at 1.3 Å, Zr at 1.7 Å (the cut goes through a plane of Se₂, and leaves it partly filled, with Se)", "VIr₃ ends, before relaxing and in one cell of its face, in Ir₂, VIr at 1.3 Å, Ir₂ at 2.7 Å"], "other_endings": ["in the same DFT with VIr₃ ending in VIr, Ir₂ at 1.3 Å, VIr at 2.7 Å, which ranks 0.76 J/m² behind: contact potential +0.50 eV and work of separation 3.06 J/m², with a bare work function of 4.40 eV for VIr₃ and V–Se nearest across (its joined cell's furthest atom, of Zr, moved 1.76 Å; less sure, for a rearranged joined cell and the start of a reaction or of mixing)"], "bonding": "shortest distance across 2.42 Å (Ir–Se, the film's atom first); contacts within 1.17 times their covalent radii and 0.7 Å of both atoms' shortest: Ir–Se 5.2 per nm² at 2.42–2.60 Å, Ir–Zr 34.9 per nm² at 2.60–3.17 Å, V–Zr 3.5 per nm² at 3.18–3.26 Å", "structure": {"cell_A": [[3.618, 0.0, 0.0], [0.0, 15.819, 0.0], [0.0, 0.0, 40.32]], "symbols": "Se Zr Se Zr Zr Zr Se Zr Zr Zr Zr Se Zr Zr Zr Se Zr Se Se Zr Se Zr Zr Zr Se Zr Zr Zr Zr Se Zr Zr Zr Se Zr Se V Ir Ir Ir V Ir Ir Ir V Ir Ir Ir V Ir Ir Ir V Ir Ir Ir V Ir Ir Ir V Ir Ir Ir V Ir Ir Ir V Ir Ir Ir V Ir Ir Ir V Ir Ir Ir V Ir Ir Ir V Ir Ir Ir V Ir Ir Ir V Ir Ir Ir", "substrate_atoms": 36, "positions_from_the_learned_potential_A": [[1.81, 9.11, 7.08], [3.62, 10.94, 7.96], [1.81, 5.48, 7.88], [3.62, 7.5, 8.44], [3.61, 14.64, 8.87], [1.81, 1.27, 9.23], [1.81, 12.53, 9.23], [3.62, 4.0, 9.32], [1.81, 9.63, 9.91], [1.81, 6.15, 10.66], [3.61, 11.91, 11.27], [1.81, 3.28, 11.23], [1.81, 14.56, 11.31], [0.0, 1.22, 11.75], [3.61, 8.29, 12.14], [1.81, 10.32, 12.59], [0.0, 4.69, 12.79], [0.0, 14.55, 13.37], [1.81, 6.65, 13.47], [1.81, 12.6, 14.04], [0.0, 2.43, 14.15], [1.81, 0.41, 14.52], [1.81, 9.18, 15.14], [3.62, 6.64, 15.69], [0.0, 11.2, 15.64], [1.81, 3.99, 15.54], [3.62, 14.11, 16.05], [3.61, 1.63, 16.7], [1.81, 11.18, 19.45], [3.62, 4.51, 17.52], [0.01, 8.79, 18.23], [1.82, 6.27, 19.1], [1.81, 14.69, 19.14], [0.0, 12.84, 18.33], [1.81, 3.16, 19.18], [0.01, 0.97, 19.11], [1.82, 14.14, 33.1], [1.81, 0.95, 33.24], [0.0, 12.82, 31.97], [0.0, 15.46, 31.97], [1.82, 0.95, 30.54], [1.81, 14.13, 30.57], [0.0, 15.45, 29.17], [0.0, 12.82, 29.17], [1.81, 14.13, 27.8], [1.81, 0.95, 27.8], [0.0, 12.82, 26.43], [0.0, 15.45, 26.43], [1.82, 0.96, 25.07], [1.81, 14.11, 25.07], [0.01, 15.44, 23.75], [0.0, 12.8, 23.66], [1.82, 14.13, 22.36], [1.81, 0.95, 22.46], [0.01, 12.87, 20.92], [0.01, 15.42, 21.12], [1.82, 8.87, 33.1], [1.81, 11.49, 33.24], [0.0, 7.54, 31.97], [0.0, 10.18, 31.97], [1.82, 11.5, 30.54], [1.81, 8.86, 30.57], [0.0, 10.18, 29.17], [0.0, 7.55, 29.17], [1.81, 8.86, 27.8], [1.81, 11.5, 27.8], [0.0, 7.54, 26.43], [0.0, 10.18, 26.43], [1.82, 11.49, 25.05], [1.81, 8.85, 25.03], [0.01, 10.18, 23.68], [0.01, 7.54, 23.65], [1.81, 8.83, 22.32], [1.82, 11.48, 22.27], [0.01, 7.54, 20.67], [0.01, 10.06, 20.93], [1.82, 3.59, 33.1], [1.81, 6.22, 33.24], [0.0, 2.27, 31.97], [0.0, 4.91, 31.97], [1.82, 6.23, 30.54], [1.81, 3.59, 30.57], [0.0, 4.9, 29.17], [0.0, 2.27, 29.17], [1.81, 3.59, 27.8], [1.81, 6.23, 27.8], [0.0, 2.27, 26.43], [0.0, 4.91, 26.43], [1.82, 6.23, 25.01], [1.81, 3.63, 25.06], [0.01, 4.94, 23.65], [0.0, 2.28, 23.76], [1.82, 3.6, 22.35], [1.82, 6.25, 22.19], [0.01, 2.31, 21.13], [0.01, 4.84, 20.85]], "relaxed_positions_A": [[1.81, 9.11, 7.08], [3.62, 10.94, 7.96], [1.81, 5.48, 7.88], [3.62, 7.5, 8.44], [3.61, 14.64, 8.87], [1.81, 1.27, 9.23], [1.81, 12.53, 9.23], [3.62, 4.0, 9.32], [1.81, 9.63, 9.91], [1.81, 6.15, 10.66], [3.61, 11.91, 11.27], [1.81, 3.28, 11.23], [1.81, 14.56, 11.31], [0.0, 1.22, 11.75], [3.61, 8.29, 12.14], [1.81, 10.32, 12.59], [0.0, 4.69, 12.79], [0.0, 14.55, 13.37], [1.81, 6.65, 13.47], [1.81, 12.6, 14.04], [0.0, 2.43, 14.15], [1.81, 0.42, 14.54], [1.81, 9.25, 15.22], [3.62, 6.71, 15.7], [-0.0, 11.33, 15.61], [1.81, 4.07, 15.45], [3.62, 14.12, 16.15], [3.62, 1.67, 16.73], [1.81, 11.16, 19.5], [3.62, 4.51, 17.48], [0.0, 8.71, 18.41], [1.81, 6.19, 19.13], [1.81, 14.66, 19.17], [0.0, 12.76, 18.36], [1.81, 3.12, 19.17], [0.0, 0.95, 19.14], [1.82, 14.06, 33.18], [1.81, 0.87, 33.31], [0.0, 12.73, 32.05], [0.0, 15.38, 32.04], [1.82, 0.87, 30.62], [1.81, 14.05, 30.65], [0.0, 15.37, 29.24], [0.0, 12.74, 29.25], [1.81, 14.05, 27.88], [1.81, 0.87, 27.88], [0.0, 12.74, 26.51], [0.0, 15.37, 26.51], [1.81, 0.88, 25.13], [1.81, 14.03, 25.15], [0.0, 15.36, 23.82], [0.0, 12.72, 23.73], [1.81, 14.09, 22.38], [1.81, 0.88, 22.55], [0.0, 12.79, 20.97], [0.0, 15.37, 21.15], [1.82, 8.78, 33.18], [1.81, 11.41, 33.31], [0.0, 7.46, 32.05], [0.0, 10.1, 32.04], [1.82, 11.42, 30.62], [1.81, 8.78, 30.65], [0.0, 10.09, 29.24], [0.0, 7.47, 29.25], [1.81, 8.78, 27.88], [1.81, 11.42, 27.88], [0.0, 7.46, 26.51], [0.0, 10.1, 26.51], [1.81, 11.41, 25.1], [1.81, 8.77, 25.1], [0.0, 10.1, 23.76], [0.0, 7.46, 23.71], [1.81, 8.75, 22.35], [1.81, 11.4, 22.33], [0.0, 7.46, 20.82], [0.0, 10.0, 20.97], [1.82, 3.51, 33.18], [1.81, 6.14, 33.31], [0.0, 2.19, 32.05], [0.0, 4.83, 32.04], [1.82, 6.14, 30.62], [1.81, 3.51, 30.65], [0.0, 4.82, 29.24], [0.0, 2.19, 29.25], [1.81, 3.51, 27.88], [1.81, 6.14, 27.88], [0.0, 2.19, 26.51], [0.0, 4.83, 26.51], [1.81, 6.14, 25.06], [1.81, 3.54, 25.15], [0.0, 4.86, 23.75], [0.0, 2.21, 23.84], [1.81, 3.52, 22.32], [1.81, 6.16, 22.24], [0.0, 2.22, 21.19], [0.0, 4.78, 20.88]], "largest_force_eV_per_A": 0.048}, "notes_on_the_results": {"warnings": ["The joined cell has rearranged, moving an atom of Zr in Zr₂Se by 2.0 Å, and another search could end elsewhere.", "The crystals have begun to react or mix, and the values include that. These atoms have lost at least half of their shortest bonds to their own crystal, and are bonded to the other: 1 Zr of Zr₂Se (from Se to Ir)."]}, "run_times": ["structure search with the learned potential PET-MAD and D3 (96 atoms): 250 s on 16 vCPUs (AMD EPYC).", "r²SCAN+rVV10 relaxation of a slab in our DFT code, 5 runs (36 to 96 atoms): 71 to 665 s each on 16 vCPUs (AMD EPYC, Intel Xeon).", "r²SCAN+rVV10 single point of a slab in our DFT code, 5 runs (36 to 96 atoms): 31 to 305 s each on 16 vCPUs (AMD EPYC, Intel Xeon)."]}